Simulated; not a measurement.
{"material": "amorphous SiO₂/largely crystalline HfO₂ with an oxide layer of 50% Eu and 50% Zr", "family": "dipole layers between amorphous silica and largely crystalline hafnia", "design": {"dopant": "Zr", "codopant": "Eu", "share": 50}, "added_cations_1e14_per_cm2": {"Eu": 3.63, "Zr": 3.63}, "method": "Learned potentials made this structure. NEP89 quenched the two films, and PET-MAD relaxed them, and then, with every mass set to 25 u, melted the middle of the stack at 5000 K, held it at 3200 K for 4.5 ps, cooled it to 1400 K in 9 ps and then to 100 K, and relaxed it. r²SCAN in VASP at 420 eV (PAW, Γ point, dipole correction) then relaxed it for up to 12 steps, towards 0.12 eV/Å. Atoms tagged 0 stayed where the potentials put them, and those tagged 2 moved as one body. A threshold shift is the vacuum step of a blank, which is the same stack with a layer of HfO₂, less this stack's. The learned potential is poor for open 4f shells, so it melted Y in place of Eu, and only the DFT relaxation tells the two apart. There Eu is trivalent, with its 4f electrons held in the core, so their levels are left out of the gap. Our DFT code has no PAW file of Eu, Gd or Yb with 4f in the core, so VASP calculated these cells. The undoped ones are our DFT code's.", "check_against_measurements": "This method missed its check: for six elements, differences between mean shifts were 0.32 V off, where 0.25 was allowed and predicting no change gives 0.44. That supports a large change's direction, and not its size. The other quantities are unchecked. No measured shift was compared for Eu. No measured shift was compared for Zr.", "limits": "There is no silicon channel, gate metal or fixed charge, and the layer was put at the interface by hand. The potentials have no explicit long-range electrostatics. PET-MAD's energies favour large dipoles more than r²SCAN's do, so it probably exaggerates differences between layers. The slab's free faces can set its gap. The melt's height is fixed by an assumed volume for each oxide, which the added thickness mostly repeats.", "note": "This is one small glass. Its step scatters from glass to glass by 0.6 to 1.2 V, depending on the layer, so only the mean of many is a prediction. A state's shares are of its weight inside VASP's PAW spheres, and another division would give other shares.", "zero_of_the_shifts": "The blank only adds HfO₂ to HfO₂, which should shift nothing, yet its vacuum step lies 0.26 ± 0.05 V from that of the stack with no layer, for an unknown cause. So the zero of these shifts is unsure by about that much, and those from the blank were mostly more negative than the measured ones.", "threshold_shift_of_all_cells_V": {"mean": -0.274, "standard_error": 0.07, "cells": 127, "mean_from_the_stack_with_no_layer": -0.013}, "r2SCAN": {"vacuum_step_hafnia_less_silica_eV": -0.987, "slab_gap_eV": 4.124, "highest_filled_state_shares": {"O": 0.91, "Si": 0.0, "Hf": 0.08, "Zr": 0.0, "Eu": 0.0}, "lowest_empty_state_shares": {"O": 0.12, "Si": 0.0, "Hf": 0.87, "Zr": 0.01, "Eu": 0.0}, "threshold_shift_V": -0.408, "largest_force_left_eV_per_angstrom": 0.14, "dopants": {"Eu": {"effective_coordination_number": 5.84, "oxygen_bond_angstrom": 2.341, "share_of_its_oxygens_on_Si": 0.42, "share_of_its_oxygens_on_Hf": 0.58}, "Zr": {"effective_coordination_number": 5.09, "oxygen_bond_angstrom": 2.056, "share_of_its_oxygens_on_Si": 0.28, "share_of_its_oxygens_on_Hf": 0.5}}, "Si_O_Si_bridges": 42, "oxygens_on_one_Si": 12, "O_O_bonds": 0}, "structure_from_the_learned_potentials": {"cell_angstrom": [10.5, 10.5, 29.0], "elements": "O O Si O Si O O O O O Si Si O O O O O O O Si O O Si O O O O O Si O O O O Si O Si O Si O O Si O O O Si O O O Si O Si Si Si Si Si O O O O O O O O O Si Si Si Si O Si O Si O O O Hf O O O O O O O Hf Hf O O O O O Hf Hf O O O O O O Hf Hf O O Hf O Hf O O Hf Hf O Hf Hf O O Hf O Hf O O Hf O O O O O O Hf O Hf O O Hf O O O Hf O Hf Hf O O Hf Hf O O O O Zr O O O Zr O Zr Eu O O O Eu Eu O O Zr Eu O O", "tags": "1110110010000111110001001100101010111010100110110100000000110000011111112122121211122221112122111121111112211221122212222121222211221112112221121111111111111111111111", "positions_angstrom": [[4.168, 2.17, 12.023], [10.26, 3.858, 9.076], [2.169, 0.527, 9.355], [2.556, 7.418, 8.563], [10.494, 2.744, 10.237], [8.808, 10.313, 13.061], [2.048, 0.667, 7.736], [3.734, 3.728, 5.802], [1.585, 9.545, 9.728], [0.396, 8.59, 7.518], [4.088, 7.032, 8.213], [5.14, 9.681, 6.684], [4.251, 5.845, 7.125], [3.561, 6.376, 16.159], [5.287, 10.386, 12.155], [7.285, 4.56, 12.482], [0.178, 7.225, 9.606], [1.065, 6.252, 11.841], [7.866, 5.01, 7.413], [4.957, 4.532, 6.487], [5.914, 10.472, 7.885], [8.147, 0.02, 9.285], [1.022, 4.642, 8.376], [4.654, 8.32, 7.423], [6.288, 1.559, 10.343], [6.201, 8.86, 9.957], [7.579, 8.41, 7.714], [7.849, 2.363, 8.153], [6.655, 4.214, 13.938], [9.134, 9.117, 5.642], [9.595, 8.574, 16.636], [1.551, 3.405, 7.464], [7.211, 4.235, 9.821], [1.189, 8.236, 8.866], [9.635, 8.173, 11.695], [10.224, 6.828, 11.085], [7.621, 7.97, 13.372], [7.139, 3.821, 8.233], [4.93, 7.609, 12.063], [9.204, 5.132, 5.27], [1.709, 4.846, 11.263], [6.347, 9.361, 5.608], [3.873, 10.435, 6.01], [1.994, 4.989, 9.643], [9.022, 8.741, 13.07], [7.524, 7.031, 5.527], [7.019, 6.628, 10.858], [0.332, 5.815, 16.094], [2.306, 0.413, 6.152], [3.685, 0.667, 9.972], [7.704, 5.474, 5.865], [7.001, 9.549, 8.708], [0.225, 5.644, 5.658], [2.143, 3.384, 5.922], [7.676, 8.526, 6.089], [5.615, 3.677, 7.704], [6.231, 4.824, 5.458], [2.024, 1.841, 5.419], [4.805, 6.643, 9.578], [1.099, 1.599, 9.941], [0.423, 7.21, 5.202], [0.58, 5.734, 7.252], [1.295, 9.807, 5.487], [1.266, 4.502, 5.093], [0.193, 8.676, 5.927], [5.689, 7.475, 10.638], [7.664, 5.189, 11.047], [7.776, 1.566, 9.632], [9.241, 5.549, 11.066], [0.215, 9.004, 15.508], [9.022, 2.116, 10.579], [4.877, 1.054, 11.095], [9.124, 6.945, 22.072], [1.429, 2.313, 16.873], [7.374, 9.698, 23.845], [5.627, 8.409, 23.466], [2.083, 10.452, 18.312], [2.129, 4.425, 21.882], [3.803, 5.566, 20.275], [3.878, 2.015, 23.904], [1.378, 7.622, 18.836], [6.161, 2.924, 17.022], [6.407, 10.064, 15.092], [9.131, 3.166, 23.47], [0.376, 0.581, 22.371], [5.632, 4.417, 21.885], [0.38, 2.015, 23.899], [2.197, 4.78, 17.72], [5.5, 5.726, 17.796], [9.319, 0.209, 18.121], [9.125, 8.41, 23.464], [8.948, 4.526, 19.602], [3.872, 9.699, 23.84], [7.376, 7.257, 23.892], [2.991, 4.667, 12.205], [3.874, 8.485, 20.258], [4.397, 3.387, 18.942], [7.475, 8.836, 18.876], [7.376, 5.826, 22.366], [5.917, 8.985, 13.415], [7.276, 0.588, 20.253], [10.044, 8.153, 14.226], [5.419, 9.43, 19.588], [9.426, 2.91, 18.38], [2.094, 9.193, 19.759], [3.873, 7.259, 23.892], [3.876, 4.454, 23.838], [8.197, 3.367, 16.814], [8.826, 9.923, 19.833], [0.372, 9.7, 23.836], [3.875, 5.828, 22.366], [5.636, 4.993, 19.657], [7.429, 5.814, 20.251], [7.38, 2.013, 23.907], [3.877, 0.581, 22.378], [0.378, 4.456, 23.833], [5.251, 7.426, 16.648], [5.63, 9.668, 21.887], [2.127, 6.948, 22.068], [5.631, 3.163, 23.472], [2.129, 1.695, 22.084], [0.321, 0.004, 20.245], [5.626, 6.942, 22.075], [6.184, 0.428, 17.726], [2.124, 9.671, 21.882], [9.128, 4.42, 21.882], [2.129, 3.167, 23.468], [5.629, 1.692, 22.09], [0.662, 1.329, 18.392], [2.663, 4.498, 14.867], [9.127, 1.696, 22.086], [7.378, 0.578, 22.379], [0.317, 5.261, 20.098], [4.819, 7.91, 14.65], [7.396, 4.912, 15.217], [2.125, 8.411, 23.461], [1.434, 2.591, 19.682], [5.808, 1.913, 19.057], [0.375, 5.83, 22.36], [7.381, 4.454, 23.84], [9.12, 9.671, 21.885], [7.831, 9.794, 16.919], [2.13, 4.373, 19.723], [0.377, 7.26, 23.888], [0.679, 3.586, 11.469], [8.542, 5.207, 17.713], [8.118, 1.279, 16.058], [0.983, 3.799, 15.758], [1.237, 2.5, 14.018], [4.666, 8.752, 17.843], [9.544, 3.427, 15.352], [5.968, 1.442, 15.551], [6.841, 2.601, 14.131], [3.129, 2.938, 13.547], [4.17, 4.18, 16.689], [4.48, 0.659, 19.989], [5.092, 4.662, 14.065], [0.192, 0.065, 15.28], [3.652, 6.276, 13.762], [8.754, 6.55, 15.857], [4.142, 2.214, 15.196], [7.156, 7.908, 16.361], [1.764, 6.792, 17.082], [9.582, 1.472, 14.218], [7.053, 3.404, 19.57], [1.645, 8.33, 15.775]]}, "structure_after_r2SCAN": {"cell_angstrom": [10.5, 10.5, 29.0], "elements": "O O Si O Si O O O O O Si Si O O O O O O O Si O O Si O O O O O Si O O O O Si O Si O Si O O Si O O O Si O O O Si O Si Si Si Si Si O O O O O O O O O Si Si Si Si O Si O Si O O O Hf O O O O O O O Hf Hf O O O O O Hf Hf O O O O O O Hf Hf O O Hf O Hf O O Hf Hf O Hf Hf O O Hf O Hf O O Hf O O O O O O Hf O Hf O O Hf O O O Hf O Hf Hf O O Hf Hf O O O O Zr O O O Zr O Zr Eu O O O Eu Eu O O Zr Eu O O", "tags": "1110110010000111110001001100101010111010100110110100000000110000011111112122121211122221112122111121111112211221122212222121222211221112112221121111111111111111111111", "positions_angstrom": [[4.178, 2.274, 11.995], [10.247, 3.847, 9.041], [2.167, 0.536, 9.361], [2.556, 7.418, 8.563], [10.487, 2.757, 10.221], [8.47, 10.297, 13.003], [2.048, 0.667, 7.736], [3.734, 3.728, 5.802], [1.586, 9.547, 9.728], [0.396, 8.59, 7.518], [4.088, 7.032, 8.213], [5.14, 9.681, 6.684], [4.251, 5.845, 7.125], [3.579, 6.683, 16.09], [5.302, 10.475, 12.171], [7.339, 4.565, 12.459], [0.167, 7.226, 9.571], [0.983, 6.309, 11.832], [7.866, 5.01, 7.413], [4.957, 4.532, 6.487], [5.914, 10.472, 7.885], [8.148, 0.028, 9.279], [1.022, 4.642, 8.376], [4.654, 8.32, 7.423], [6.281, 1.585, 10.324], [6.218, 8.89, 9.962], [7.579, 8.41, 7.714], [7.849, 2.363, 8.153], [6.61, 4.316, 13.892], [9.134, 9.117, 5.642], [9.59, 8.948, 16.295], [1.551, 3.405, 7.464], [7.187, 4.243, 9.81], [1.189, 8.236, 8.866], [9.469, 8.204, 11.558], [10.157, 6.861, 11.034], [7.748, 7.895, 13.548], [7.139, 3.821, 8.233], [5.01, 7.753, 12.081], [9.204, 5.132, 5.27], [1.662, 4.909, 11.262], [6.347, 9.361, 5.608], [3.873, 10.435, 6.01], [1.962, 5.024, 9.642], [9.012, 8.788, 12.992], [7.524, 7.031, 5.527], [7.005, 6.643, 10.863], [0.379, 6.122, 15.926], [2.306, 0.413, 6.152], [3.671, 0.695, 9.992], [7.704, 5.474, 5.865], [7.001, 9.549, 8.708], [0.225, 5.644, 5.658], [2.143, 3.384, 5.922], [7.676, 8.526, 6.089], [5.615, 3.677, 7.704], [6.231, 4.824, 5.458], [2.024, 1.841, 5.419], [4.794, 6.686, 9.599], [1.085, 1.603, 9.943], [0.423, 7.21, 5.202], [0.58, 5.734, 7.252], [1.295, 9.807, 5.487], [1.266, 4.502, 5.093], [0.193, 8.676, 5.927], [5.696, 7.52, 10.647], [7.652, 5.203, 11.02], [7.77, 1.569, 9.633], [9.224, 5.555, 10.99], [0.3, 9.324, 15.242], [9.016, 2.126, 10.596], [4.868, 1.122, 11.102], [9.103, 7.309, 21.995], [1.384, 2.663, 16.808], [7.354, 10.062, 23.768], [5.606, 8.773, 23.389], [2.075, 10.812, 18.248], [2.108, 4.789, 21.805], [3.788, 5.919, 20.212], [3.858, 2.379, 23.827], [1.352, 8.007, 18.712], [6.218, 3.162, 17.024], [6.46, 10.238, 15.098], [9.11, 3.531, 23.393], [0.355, 0.945, 22.294], [5.612, 4.781, 21.808], [0.359, 2.379, 23.822], [2.19, 5.157, 17.7], [5.509, 6.008, 17.77], [9.399, 0.43, 18.031], [9.104, 8.774, 23.387], [8.912, 4.854, 19.516], [3.851, 10.064, 23.763], [7.355, 7.622, 23.815], [2.973, 4.8, 12.156], [3.842, 8.877, 20.154], [4.445, 3.703, 18.93], [7.506, 9.18, 18.88], [7.355, 6.19, 22.289], [6.127, 9.164, 13.412], [7.283, 0.969, 20.182], [10.272, 8.396, 13.953], [5.419, 9.783, 19.507], [9.377, 3.152, 18.357], [2.064, 9.548, 19.685], [3.853, 7.624, 23.815], [3.856, 4.819, 23.761], [8.223, 3.596, 16.74], [8.832, 10.308, 19.783], [0.351, 10.065, 23.759], [3.854, 6.192, 22.289], [5.618, 5.298, 19.635], [7.418, 6.15, 20.173], [7.36, 2.377, 23.83], [3.856, 0.945, 22.301], [0.357, 4.82, 23.756], [5.294, 7.679, 16.619], [5.609, 10.032, 21.81], [2.106, 7.312, 21.991], [5.61, 3.528, 23.395], [2.108, 2.06, 22.007], [0.318, 0.412, 20.193], [5.605, 7.306, 21.998], [6.202, 0.704, 17.706], [2.103, 10.035, 21.805], [9.108, 4.784, 21.805], [2.108, 3.531, 23.391], [5.609, 2.056, 22.014], [0.668, 1.692, 18.352], [2.705, 4.742, 14.833], [9.106, 2.06, 22.009], [7.357, 0.943, 22.302], [0.269, 5.626, 20.04], [5.007, 8.095, 14.604], [7.276, 5.084, 15.169], [2.104, 8.776, 23.384], [1.448, 2.983, 19.59], [5.862, 2.244, 19.024], [0.355, 6.194, 22.283], [7.36, 4.818, 23.763], [9.1, 10.035, 21.808], [7.894, 10.012, 16.891], [2.08, 4.78, 19.678], [0.356, 7.624, 23.811], [0.646, 3.631, 11.44], [8.565, 5.435, 17.6], [8.148, 1.49, 16.01], [0.954, 4.075, 15.591], [1.271, 2.812, 13.928], [4.724, 9.028, 17.778], [9.494, 3.696, 15.214], [5.943, 1.592, 15.635], [6.827, 2.718, 14.149], [3.207, 3.15, 13.525], [4.158, 4.435, 16.684], [4.499, 1.008, 19.916], [5.049, 4.765, 13.882], [0.241, 0.358, 14.864], [3.654, 6.54, 13.696], [8.728, 6.779, 15.622], [4.173, 2.423, 15.208], [7.214, 8.115, 16.47], [1.768, 7.117, 16.979], [9.394, 1.739, 13.988], [7.062, 3.739, 19.584], [1.705, 8.674, 15.663]]}, "run_times": ["melt and quench of 2 cells with the learned potential PET-MAD, 64 runs (166 atoms): 3,130 to 5,239 s each on 4 vCPUs (AMD EPYC, Intel Xeon).", "r²SCAN relaxation in VASP, 128 runs (166 atoms): 823 to 12,157 s each on 16 vCPUs (AMD EPYC, Intel Xeon).", "HSE06 single point in VASP, 4 runs (166 atoms): 1,653 to 2,322 s each on 16 vCPUs (AMD EPYC, Intel Xeon)."]}